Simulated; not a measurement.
{"formula": "La3ScNi8", "space_group": "R3m", "property": "optical response and colour of a metal", "method": {"name": "r²SCAN", "program": "dft", "known_error": "In our tests on 21 metals, its reflectance near 633 nm missed the measured one by 4 percentage points in the median, but by 19 to 28 in copper, TiN and AuAl₂, and in an earlier test by 38 in VN."}, "notes": ["The spectrum is that of independent particles, without local fields or spin–orbit coupling. The free electrons' damping isn't calculated, but taken as 0.1 eV. The transitions between bands are smeared by 0.1 eV, and their lifetimes, which would smooth peaks and dips, are left out.", "A reflectance is a flat surface's at normal incidence, and the colour is that of its mirror reflection in daylight. They and ε are means over polarisations. The film is free-standing and has that mean ε, and the sunlight is AM1.5G. The sphere is far smaller than the wavelength, and a value for a range is a mean over photon energy.", "r²SCAN misplaces the f levels of La, so the transitions from or to them are unreliable.", "The lowest plasmon is taken as the first energy at which ε₁ rises through zero with an ε₂ under 2, or under 5 if that zero is sharp. The strongest peak of energy loss can lie far higher. Over 8 eV ε₁ often grazes zero, so the plasmon can be many eV wide, and another zero could have counted. Its energy hasn't been tested against measurement."], "values": {"unscreened_plasma_energy_of_free_electrons_eV": 2.71, "least_unscreened_plasma_energy_over_polarisations_eV": 2.46, "polarisation_of_plasmon_and_onset": "across c", "lowest_plasmon_eV": 11.19, "interband_onset_eV": null, "reflectance_percent": {"450 nm": 56, "550 nm": 57, "633 nm": 59, "650 nm": 59}, "permittivity_at_633_nm": {"ε1": -0.69, "ε2": 27}, "interband_ε2": {"0.5 eV": 78, "0.75 eV": 68, "1 eV": 58, "1.25 eV": 43, "1.5 eV": 30, "2 eV": 26, "3 eV": 18, "5 eV": 8.5}, "plasmonic_quality_−ε1/ε2_at_633_nm": 0.03, "colour_CIELAB": {"L*": 80, "a*": 0, "b*": 1, "C*": 1}, "sunlight_absorbed_by_an_opaque_piece_percent": 39, "daylight_through_a_10_nm_film_percent": 18, "width_of_hyperbolic_range_eV": 0.0, "absorption_of_a_small_sphere_in_water_um2_per_um3": {"400 to 700 nm": 12, "700 to 1350 nm": 4.0}, "mean_interband_ε2_from_800_to_2500_nm": 54}, "structure": {"cell": {"a": 5.082, "c": 25.049}, "sites": [["La", "3a", 0, 0, 0], ["La", "3a", 0, 0, 0.126], ["La", "3a", 0, 0, 0.5055], ["Sc", "3a", 0, 0, 0.6285], ["Ni", "3a", 0, 0, 0.3139], ["Ni", "3a", 0, 0, 0.8148], ["Ni", "9b", 0.1665, 0.8335, 0.9012], ["Ni", "9b", 0.1689, 0.8311, 0.395]], "relaxed_in": "r²SCAN", "starting_structure": "a calculated one from the Alexandria database"}, "ground_state": {"method": "r²SCAN", "program": "dft", "energy_above_hull_meV_per_atom": 41, "magnetic_order": "none"}, "notes_on_the_results": {"notes": ["The free electrons' plasma energy is 2.71 eV (2.8 across c and 2.5 along c). The plasmon is given for light polarised across c, where the crystal conducts best. That polarisation's ε₁ first rises through zero at 0.27 eV, but with an ε₂ of 108 that is too damped to count as a plasmon. The lowest zero that is sharp, or has little loss, is the plasmon at 11.19 eV.", "For light polarised across c, the ε₂ of the transitions between bands is already over 1 at 0.3 eV, the lowest energy that is looked at, so no onset is given. A clear window, in which it stays under 1 just above the plasmon, is looked for only where the plasmon lies under 5 eV.", "At 633 nm, by axis, ε is −1.3 + 27i across c and 0.62 + 27i along c.", "The absorption of a small sphere of it in water has no strong, clear peak between 0.5 and 5 eV, but rises to 61 μm² per μm³ by 5 eV. The sphere's plasmon needs ε₁ near −3.5 and a small ε₂.", "From 1.84 eV to 2.01 eV, ε₁ is negative for one polarisation and positive for another, and that is the widest of several such stretches. But to count as hyperbolic it has to be larger in size than ε₂ in both, and no such range is 0.05 eV wide. Within that stretch it comes nearest at 1.93 eV, where ε is −1.0 + 27i across c and 1.0 + 27i along c."]}, "run_times": {"this_property": ["r²SCAN single point with independent-particle optics (12 atoms, 392 k-points, 234 bands, k·p interpolation between the k-points): 11 min on 4 vCPUs (Intel Xeon)."]}}